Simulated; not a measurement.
{"formula": "CaSb2O6", "space_group": "P-31m", "property": "point defect", "of": {"defect": "interstitial Sb"}, "method": {"name": "DD-RSH-CAM supercell at one k-point, with the atoms held where r²SCAN left them after a search in PBEsol, and corrected for its size", "program": "VASP 6.6.1, with our DFT code for the band gap and the permittivities, and pydefect 0.10.1 for the correction"}, "notes": ["Charges from +5 to +1 were calculated, in a supercell of 72 atoms whose images lie 10.1 Å apart. There, at one mean-value k-point, away from Γ, VASP relaxed 19 defect structures with PBEsol, and then, with r²SCAN, the best at each charge that the defect held. A relaxation stops, often at its first step in the second functional, once it is predicted to gain under 4 meV more in the first or 8 meV in the second, and that gain is counted. One that runs out of steps may have up to 50 meV left. The size correction (after Kumagai and Oba) uses a static permittivity of 7.1 to 9.8 by axis.", "Only its likeliest places were calculated, so a lower one may have been missed. Only the nearest neighbours are listed, so longer bonds may be left out.", "In our tests on nine oxides of Zn, Cd or main-group metals, DD-RSH-CAM's gap was always wider than the measured one, by 0.7 eV on average. So this gap may be too wide, and levels may lie nearer one edge or both than is given.", "The remaining notes are on the crystal's structure and ground state.", "The gap in r²SCAN is typically 20 to 30% too narrow, by our tests."], "caution": "Some of these results are doubtful; see the notes after them.", "structure": {"cell": {"a": 5.257, "c": 5.032}, "sites": [["Ca", "1a", 0, 0, 0], ["Sb", "2d", "1/3", "2/3", 0.5], ["O", "6k", 0.3682, 0, 0.2832]], "relaxed_in": "r²SCAN", "starting_structure": "a measured one from the Crystallography Open Database"}, "values": {"host_band_gap_eV": 6.69, "stable_charges": null, "transition_levels": [{"charges": "+5/+3", "above_valence_band_eV": null, "below_conduction_band_eV": null}, {"charges": "+3/+1", "above_valence_band_eV": 3.66, "below_conduction_band_eV": 3.04}, {"charges": "+1/0", "above_valence_band_eV": null, "below_conduction_band_eV": null}]}, "ground_state": {"method": "r²SCAN", "program": "our DFT code", "energy_above_hull_meV_per_atom": 0, "magnetic_order": "none"}, "notes_on_the_results": {"notes": ["VASP then ran DD-RSH-CAM on five of the defect's structures and on the perfect cell, with the atoms held. Those are the states that were stable in r²SCAN or might become so, and the hybrid hasn't tested any other charge. The valence-band top is the perfect cell's highest level, moved by r²SCAN's step from its k-point to the true top, and the gap of 6.7 eV is DD-RSH-CAM's by our DFT code. These values leave out spin–orbit coupling, which hardly changes the ground state's gap. DD-RSH-CAM's share of exact exchange falls from 100% at short range to 30% at long range, which is the inverse of the crystal's electronic permittivity, and is half way between at 0.3 Å.", "The study in r²SCAN has these doubts. At a charge of +5, but for the move of the valence-band top to HSE06's, holes are bound hardly more deeply than in the perfect crystal, if at all, and may lie on the host. So that charge isn't counted. Whether a charge more positive than +3 is stable isn't known, since that turns on an energy that this method can't give. No charge more negative than +1 was calculated. The defect may rearrange again to take more carriers, so which of those are stable isn't known. The hybrid ran only on its structures, so a level beside a charge of +5 and 0 isn't settled here either.", "As the Fermi level rises through the gap, the defect's charge seems to go from +5 to +3, then +1, then 0. (+5/+3) isn't settled, and came out 2.91 eV above the valence-band top and 3.78 eV below the conduction-band bottom. It takes more than one electron at once (negative U), and there the charge +4 lies 0.25 eV higher. (+3/+1) lies 3.66 eV above the valence-band top and 3.04 eV below the conduction-band bottom. It takes more than one electron at once (negative U), and there the charge +2 lies 0.37 eV higher. (+1/0) is shallow: no supercell had that charge, and a hydrogen-like model with a calculated band mass of 0.41 free-electron masses binds it by roughly 0.072 eV. No negative state was found to be stable in the gap.", "Counting from the valence-band top, the study from r²SCAN's energies, in HSE06's gap of 4.8 eV, has (+5/+3) at 1.36 eV; (+3/+1) at 2.42 eV; (+1/0) shallow, about 0.072 eV from the conduction-band bottom by a hydrogen-like model. That puts (+5/+3) 3.43 eV and (+3/+1) 2.36 eV below HSE06's conduction-band bottom. Not all of that study's levels are settled.", "At a charge of +3, it has 6 O at 2.24 Å. At a charge of +1, it has 3 O at 1.99 Å, and one Sb atom has moved 1.9 Å away from it. At a charge of +5, it has 6 O at 2.02 Å.", "At a charge of +5, DD-RSH-CAM leaves a force of 1.3 eV/Å, net of any in the perfect cell, on an atom, so that state might gain up to some tenths of an eV by relaxing.", "No run was made at a charge of 0, so a deeper state there isn't ruled out. No run was made at a negative charge, since the search stops where PBEsol shows no level of the defect's own for more electrons, so such a state isn't ruled out. At a charge of +5 the correction for the cell's size is 6.8 eV. It takes the charge as a point, and hasn't been tested here at so high a charge, so what rests on that state is less sure than usual. No search was made for a distortion that traps its electron on the host's atoms, and one so light is taken to stay free."], "on_the_method": {"known_error": "This sort of defect wasn't checked systematically, but donors' levels deeper than 0.1 eV were 0.4 eV from measured ones on average, and anion vacancies' 0.2 eV."}}, "run_times": {"this_property": ["Our DFT code, r²SCAN DFPT permittivity and Born charges with their ground state (9 atoms, 96 k-points, further k-points of its own for the field's response): 30 s on 4 vCPUs (AMD EPYC).", "Our DFT code, RPA@r²SCAN dielectric matrix at one q-point with its ground state (9 atoms, 2×2×2 k-mesh, 1,081 empty bands, 150 eV screening cutoff): 10 s on 16 vCPUs (AMD EPYC).", "Our DFT code, DD-RSH-CAM single point (9 atoms, 4×4×4 k-mesh): 14 s on 16 vCPUs (AMD EPYC).", "Our DFT code, DD-RSH-CAM's screened stand-in single point with band energies (9 atoms, 4×4×4 k-mesh, bands at 2 k-points): 27 s on 16 vCPUs (AMD EPYC).", "Our DFT code, r²SCAN single point (9 atoms, 96 k-points): 4 s on 4 vCPUs (AMD EPYC).", "Our DFT code, HSE06 single point with band energies (9 atoms, 4×4×4 k-mesh, bands at 2 k-points): 21 s on 16 vCPUs (AMD EPYC).", "Our DFT code, r²SCAN single point with band energies (9 atoms, 150 k-points, bands at 4 k-points): 7 s on 4 vCPUs (AMD EPYC).", "Our DFT code, r²SCAN DFPT Γ-point phonons, permittivity and Born charges with their ground state (9 atoms, 96 k-points, further k-points of its own for the field's response): 13 s on 16 vCPUs (AMD EPYC).", "pydefect, finite-size charge corrections, 30 runs: 2 to 3 s each on 4 vCPUs (AMD EPYC), summing to 69 s.", "Its runs, timed or not, include those on the perfect crystal, and the semilocal search for the defect's structures."]}}